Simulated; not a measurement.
{"series": "Al(CH3)2Cl* + CuCl* → Al(CH3)2Cl2* + Cu*, on the clean faces of conductors", "what_changes": "the face", "about": "These values are gathered from the members' own records, and the series may have further members that aren't given here. A pair of members is compared in the methods that have both. The methods disagree on it if two put it in opposite orders, each by more than any stated margin, and it's otherwise too close to tell if one is within that margin. Signs are counted likewise. A percentage is null where the mean size is within the margin. Agreement between methods doesn't show that they're right.", "quantities": [{"quantity": "the reaction's energy, in eV", "methods_and_checks": ["Plane-wave PAW DFT. rev-vdW-DF2 made the structures and vibrations, from starts that learned potentials proposed, and r²SCAN+rVV10, optB88-vdW and RPBE are single points on those structures. optB88-vdW is close kin to rev-vdW-DF2, so their agreement shows little, and RPBE has no dispersion, so it binds large fragments too weakly. A star marks what is adsorbed. Each fragment is alone in its cell on a clean face, where a film that grows is crowded and rough. Energies are electronic, with no zero-point energy unless they say so. Against 9 binding energies of H, O and small molecules on Ru, Rh and Ir, derived from measurements, the mean absolute error was 0.33 eV (29% of the mean size) in rev-vdW-DF2, 0.49 (43%) in r²SCAN+rVV10, 0.33 (29%) in optB88-vdW and 0.29 (25%) in RPBE. In rev-vdW-DF2, all of them were too strong. RPBE's error is mostly that of NH₃ and two alkanes, which it binds too weakly or not at all. In rev-vdW-DF2, 7 differences between them of over 0.2 eV (0.61 on average) were 25% off, and 100% had the right sign. So rev-vdW-DF2 missed our pass mark (0.2 eV and 25%, with differences under 50% off and 85% right in sign). Trends between faces are barely tested. No measured case had a halogen, a precursor or a large ligand, or was on Mo or a compound. In all 26 whole reactions that were checked against tabulated enthalpies (of metal halides, carbonyls and RuO₄), all four methods put the way from the gaseous precursor to the film too far uphill, by a mean 1.6 to 1.9 eV a molecule (47% to 57% of the mean size). Their spread doesn't show this error, and how it's shared among the steps is unknown."], "members": [{"member": "η₂-CuAl(001)", "rev-vdW-DF2": 0.41, "r²SCAN+rVV10": 0.7, "optB88-vdW": 0.27, "RPBE": 0.3}, {"member": "θ-CuAl₂(001)", "note": "Cu* moves distant atoms of the slab by up to 0.63 Å, so its energy may include a change of the face itself.", "rev-vdW-DF2": 0.0, "r²SCAN+rVV10": -0.11, "optB88-vdW": -0.05, "RPBE": 0.2}, {"member": "θ-CuAl₂(101)", "rev-vdW-DF2": 0.2, "r²SCAN+rVV10": 0.34, "optB88-vdW": 0.15, "RPBE": 0.09}], "agreement": {"margin": 0.05, "all methods but RPBE": {"on_each_member's_sign": {"agree": 2, "disagree": 0, "too_close_to_tell": 1}, "on_each_pair's_order": {"agree": 3, "disagree": 0}}, "all methods": {"on_each_member's_sign": {"agree": 2, "disagree": 1}, "on_each_pair's_order": {"agree": 2, "disagree": 1}}, "r²SCAN+rVV10 against rev-vdW-DF2": {"on_each_member's_sign": {"agree": 2, "disagree": 0, "too_close_to_tell": 1}, "on_each_pair's_order": {"agree": 3, "disagree": 0}, "mean_difference": 0.107, "mean_absolute_difference_as_percent_of_the_mean_size": 88.5, "mean_absolute_difference_in_changes_between_members_as_percent_of_their_mean_size": 97.6}, "optB88-vdW against rev-vdW-DF2": {"on_each_member's_sign": {"agree": 2, "disagree": 0, "too_close_to_tell": 1}, "on_each_pair's_order": {"agree": 3, "disagree": 0}, "mean_difference": -0.08, "mean_absolute_difference_as_percent_of_the_mean_size": 39.3, "mean_absolute_difference_in_changes_between_members_as_percent_of_their_mean_size": 22.0}, "RPBE against rev-vdW-DF2": {"on_each_member's_sign": {"agree": 2, "disagree": 0, "too_close_to_tell": 1}, "on_each_pair's_order": {"agree": 2, "disagree": 1}, "mean_difference": -0.00667, "mean_absolute_difference_as_percent_of_the_mean_size": 68.9, "mean_absolute_difference_in_changes_between_members_as_percent_of_their_mean_size": 75.6}}}, {"quantity": "the barrier, as the rise from the reactants to the highest of them, the top and the products, in eV", "methods_and_checks": ["Plane-wave PAW DFT. rev-vdW-DF2 made the structures and vibrations, from starts that learned potentials proposed, and r²SCAN+rVV10, optB88-vdW and RPBE are single points on those structures. optB88-vdW is close kin to rev-vdW-DF2, so their agreement shows little, and RPBE has no dispersion, so it binds large fragments too weakly. A star marks what is adsorbed. Each fragment is alone in its cell on a clean face, where a film that grows is crowded and rough. Energies are electronic, with no zero-point energy unless they say so. Against 15 barriers of small molecules on Ru, Rh, Ir and NiAl, derived from measurements (three are those of functionals that match molecular beams, one of them RPBE), the mean absolute error was 0.41 eV (46% of the mean size) in rev-vdW-DF2, 0.50 (55%) in r²SCAN+rVV10, 0.35 (39%) in optB88-vdW and 0.16 (18%) in RPBE. On average rev-vdW-DF2 put the 7 from the gas 0.56 eV (77%) too low, the 5 splittings on the surface 0.29 eV (31%) too low and the 3 recombinations 0.28 eV (22%) too high. In rev-vdW-DF2, 29 differences between them of over 0.2 eV (0.87 on average) were 58% off, and 86% had the right sign. So rev-vdW-DF2 missed our pass mark (0.2 eV and 25%, with differences under 50% off and 85% right in sign). RPBE met it. Trends between faces are barely tested. No measured case had a halogen, a precursor or a large ligand, or was on Mo or a silicide. In all 26 whole reactions that were checked against tabulated enthalpies (of metal halides, carbonyls and RuO₄), all four methods put the way from the gaseous precursor to the film too far uphill, by a mean 1.6 to 1.9 eV a molecule (47% to 57% of the mean size). Their spread doesn't show this error, and how it's shared among the steps is unknown."], "members": [{"member": "η₂-CuAl(001)", "rev-vdW-DF2": 0.86, "r²SCAN+rVV10": 1.03, "optB88-vdW": 0.84, "RPBE": 1.16}, {"member": "θ-CuAl₂(001)", "note": "Further bonds part past its top. Cu* moves distant atoms of the slab by up to 0.63 Å, so its energy may include a change of the face itself.", "r²SCAN+rVV10": 0.47, "optB88-vdW": 0.58, "RPBE": 0.73}, {"member": "θ-CuAl₂(101)", "note": "On the lowest proposed path DFT couldn't converge this step's saddle, so the barrier is only an estimate, which may be too high or too low. The top moves an atom of the slab by 0.92 Å, so it doesn't simply lie on the face as that was cut. ", "rev-vdW-DF2": 0.45, "optB88-vdW": 0.4, "RPBE": 0.53}]}]}